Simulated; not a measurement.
{"material": "CuAu(101) on Pt₂Si(112) (ThH₂ structure)", "family": "metal films on silicides and a germanide", "design": {"metal": "CuAu(101)", "substrate": "Pt2Si(112)"}, "interface": "CuAu(101) on Pt₂Si(112) (ThH₂ structure)", "metal_structure": "L1₀", "model": "A clean film on a clean face, at 0 K. It is strained to a common cell with at least six of its atoms to a layer, and never to a smaller one or a multiple of that, even where the two lattices match, so it usually meets the face at many different sites. The work of adhesion is the work to part them, or twice the metal's surface energy if that is less. The contact angle follows from it by the Young–Dupré equation.", "method": "r²SCAN+rVV10 with PAW at 450 eV, in the DFT code. The learned potential PET-MAD searched for the face's reconstruction and the film's placing, and DFT relaxed the lowest that it found, with the ceramic's lower half held and the film's outer layers rigid. There is no dipole correction. Each material's crystal and surface energy, and an insulator's band edges, were calculated once beforehand, and aren't among this design's timed runs.", "check_against_measurements": {"summary": "No measurement of wetting was found for these crystals, so the values are unchecked. On insulating oxides and halides, the same method's changes were 0.73 J/m² off, against 0.84 for predicting none.", "properties": {}}, "warnings": ["The film is perfectly ordered, and none of its elements is let gather at a face. Its contact angle is only formal."], "work_of_adhesion_J_per_m2": 2.73, "work_to_part_J_per_m2": 2.73, "work_to_part_before_sides_relax_J_per_m2": 2.9, "work_to_part_by_PET_MAD_J_per_m2": 2.15, "given_back_as_sides_relax_J_per_m2": {"film": 0.12, "ceramic": 0.04}, "contact_angle_degrees": 19, "metal_surface_energy_J_per_m2": 1.41, "ceramic_surface_energy_mean_of_both_faces_J_per_m2": 1.81, "first_layer_above_highest_ceramic_atom_angstrom": 2.13, "first_layer_to_nearest_ceramic_atom": {"Au–Si": {"least_angstrom": 2.57, "mean_angstrom": 3.0, "film_atoms": 7, "film_atoms_near_the_least": 4, "near_means_within_angstrom": 0.35}, "Au–Pt": {"least_angstrom": 2.74, "mean_angstrom": 2.79, "film_atoms": 7, "film_atoms_near_the_least": 7, "near_means_within_angstrom": 0.35}, "Cu–Si": {"least_angstrom": 2.42, "mean_angstrom": 2.87, "film_atoms": 7, "film_atoms_near_the_least": 5, "near_means_within_angstrom": 0.35}, "Cu–Pt": {"least_angstrom": 2.56, "mean_angstrom": 2.62, "film_atoms": 7, "film_atoms_near_the_least": 7, "near_means_within_angstrom": 0.35}}, "in_the_top_angstrom_of_a_cell_of_the_bare_face": "1 Si and 2 Pt", "area_angstrom2": 90.5, "film_principal_strains": [0.0394, -0.036], "angle_as_laid_between_film_shortest_in_plane_bond_and_face_shortest_repeat_degrees": 27.2, "k_mesh": [5, 2, 1], "crystals": ["Pt₂Si is indexed in I4/mmm, with a = 3.935 Å, c = 5.933 Å, as DFT relaxed it. It started from the Crystallography Open Database's entry 1539010, which PET-MAD relaxed first.", "CuAu is indexed in P4/mmm, with a = 2.845 Å, c = 3.533 Å, as DFT relaxed it. It started from the Crystallography Open Database's entry 9004223, which PET-MAD relaxed first."], "structure_relaxed_by_PET_MAD": {"cell_angstrom": [[-5.564, 0.0, 0.0], [0.0, -16.268, 0.0], [0.0, 0.0, 28.122]], "elements": ["Si", "Si", "Si", "Si", "Pt", "Pt", "Pt", "Pt", "Pt", "Pt", "Pt", "Pt", "Si", "Si", "Si", "Si", "Pt", "Pt", "Pt", "Pt", "Pt", "Pt", "Pt", "Pt", "Si", "Si", "Si", "Si", "Pt", "Pt", "Pt", "Pt", "Pt", "Pt", "Pt", "Pt", "Pt", "Pt", "Pt", "Pt", "Pt", "Pt", "Pt", "Pt", "Si", "Si", "Si", "Si", "Pt", "Pt", "Pt", "Pt", "Pt", "Pt", "Pt", "Pt", "Si", "Si", "Si", "Si", "Cu", "Cu", "Cu", "Cu", "Cu", "Cu", "Cu", "Au", "Au", "Au", "Au", "Au", "Au", "Au", "Cu", "Cu", "Cu", "Cu", "Cu", "Cu", "Cu", "Au", "Au", "Au", "Au", "Au", "Au", "Au", "Cu", "Cu", "Cu", "Cu", "Cu", "Cu", "Cu", "Au", "Au", "Au", "Au", "Au", "Au", "Au", "Cu", "Cu", "Cu", "Cu", "Cu", "Cu", "Cu", "Au", "Au", "Au", "Au", "Au", "Au", "Au"], "positions_angstrom": [[-2.785, -9.779, 5.5], [-2.785, -5.712, 5.5], [-2.785, -1.645, 5.5], [-2.785, -13.846, 5.5], [-4.129, -11.812, 5.642], [-4.129, -7.745, 5.642], [-4.129, -3.678, 5.642], [-4.129, -15.879, 5.642], [-1.443, -11.812, 5.645], [-1.443, -7.745, 5.645], [-1.443, -3.678, 5.645], [-1.443, -15.879, 5.645], [-0.001, -11.811, 7.542], [-0.001, -7.744, 7.542], [-0.001, -3.677, 7.542], [-0.001, -15.878, 7.542], [-1.387, -9.778, 7.583], [-1.387, -5.711, 7.583], [-1.387, -1.644, 7.583], [-1.387, -13.844, 7.583], [-4.179, -9.777, 7.583], [-4.179, -5.71, 7.583], [-4.179, -1.644, 7.583], [-4.179, -13.844, 7.583], [-2.782, -9.777, 9.574], [-2.782, -5.71, 9.574], [-2.782, -1.643, 9.574], [-2.782, -13.844, 9.574], [-4.173, -11.81, 9.574], [-4.173, -7.743, 9.574], [-4.173, -3.676, 9.574], [-4.173, -15.877, 9.574], [-1.391, -11.81, 9.574], [-1.391, -7.743, 9.574], [-1.391, -3.676, 9.574], [-1.391, -15.877, 9.574], [-1.36, -9.764, 11.602], [-1.373, -5.703, 11.579], [-1.424, -1.654, 11.594], [-1.4, -13.838, 11.601], [-4.134, -9.756, 11.619], [-4.166, -5.699, 11.573], [-4.208, -1.651, 11.589], [-4.186, -13.853, 11.586], [0.021, -11.796, 11.634], [0.038, -7.742, 11.648], [-0.009, -3.672, 11.663], [-0.044, -15.879, 11.635], [-4.099, -11.837, 13.571], [-4.09, -7.694, 13.639], [-4.196, -3.712, 13.659], [-4.252, -15.852, 13.603], [-1.329, -11.786, 13.617], [-1.335, -7.741, 13.621], [-1.424, -3.633, 13.647], [-1.494, -15.902, 13.612], [-2.714, -9.761, 13.718], [-2.746, -5.692, 13.601], [-2.873, -1.642, 13.652], [-2.792, -13.852, 13.652], [-1.563, -1.229, 15.724], [-3.164, -15.195, 15.88], [-5.631, -3.551, 15.89], [-2.613, -8.184, 15.914], [-4.2, -5.764, 15.609], [-1.066, -10.425, 15.827], [-5.119, -12.706, 15.81], [-2.813, -3.487, 16.16], [-4.413, -1.229, 15.854], [-1.352, -5.832, 15.797], [-3.839, -10.456, 15.963], [-5.363, -8.13, 16.037], [-2.207, -12.821, 16.003], [-0.353, -15.114, 16.001], [-3.444, -2.088, 18.236], [-4.937, -16.128, 18.192], [-1.733, -4.52, 18.222], [-4.196, -9.097, 18.206], [-5.836, -6.734, 18.186], [-2.644, -11.419, 18.212], [-1.029, -13.74, 18.182], [-0.623, -2.142, 18.1], [-2.152, -16.077, 18.15], [-4.563, -4.466, 18.142], [-1.427, -9.088, 18.152], [-3.031, -6.764, 18.112], [-5.413, -11.412, 18.153], [-3.836, -13.767, 18.097], [-1.008, -0.691, 20.406], [-2.597, -14.635, 20.406], [-4.982, -3.015, 20.406], [-1.802, -7.663, 20.406], [-3.392, -5.339, 20.406], [-5.777, -9.987, 20.406], [-4.187, -12.311, 20.406], [-2.2, -3.015, 20.406], [-3.79, -0.691, 20.406], [-0.61, -5.339, 20.406], [-2.995, -9.987, 20.406], [-4.585, -7.663, 20.406], [-1.405, -12.311, 20.406], [-5.38, -14.635, 20.406], [-2.571, -1.605, 22.622], [-4.161, -15.549, 22.622], [-0.982, -3.929, 22.622], [-3.366, -8.577, 22.622], [-4.956, -6.253, 22.622], [-1.776, -10.901, 22.622], [-5.751, -13.225, 22.622], [-5.354, -1.605, 22.622], [-1.379, -15.549, 22.622], [-3.764, -3.929, 22.622], [-0.584, -8.577, 22.622], [-2.174, -6.253, 22.622], [-4.559, -10.901, 22.622], [-2.969, -13.225, 22.622]]}, "structure_relaxed_by_DFT": {"cell_angstrom": [[-5.564, 0.0, 0.0], [0.0, -16.268, 0.0], [0.0, 0.0, 28.122]], "elements": ["Si", "Si", "Si", "Si", "Pt", "Pt", "Pt", "Pt", "Pt", "Pt", "Pt", "Pt", "Si", "Si", "Si", "Si", "Pt", "Pt", "Pt", "Pt", "Pt", "Pt", "Pt", "Pt", "Si", "Si", "Si", "Si", "Pt", "Pt", "Pt", "Pt", "Pt", "Pt", "Pt", "Pt", "Pt", "Pt", "Pt", "Pt", "Pt", "Pt", "Pt", "Pt", "Si", "Si", "Si", "Si", "Pt", "Pt", "Pt", "Pt", "Pt", "Pt", "Pt", "Pt", "Si", "Si", "Si", "Si", "Cu", "Cu", "Cu", "Cu", "Cu", "Cu", "Cu", "Au", "Au", "Au", "Au", "Au", "Au", "Au", "Cu", "Cu", "Cu", "Cu", "Cu", "Cu", "Cu", "Au", "Au", "Au", "Au", "Au", "Au", "Au", "Cu", "Cu", "Cu", "Cu", "Cu", "Cu", "Cu", "Au", "Au", "Au", "Au", "Au", "Au", "Au", "Cu", "Cu", "Cu", "Cu", "Cu", "Cu", "Cu", "Au", "Au", "Au", "Au", "Au", "Au", "Au"], "positions_angstrom": [[-2.785, -9.779, 5.5], [-2.785, -5.712, 5.5], [-2.785, -1.645, 5.5], [-2.785, -13.846, 5.5], [-4.129, -11.812, 5.642], [-4.129, -7.745, 5.642], [-4.129, -3.678, 5.642], [-4.129, -15.879, 5.642], [-1.443, -11.812, 5.645], [-1.443, -7.745, 5.645], [-1.443, -3.678, 5.645], [-1.443, -15.879, 5.645], [-0.001, -11.811, 7.542], [-0.001, -7.744, 7.542], [-0.001, -3.677, 7.542], [-0.001, -15.878, 7.542], [-1.387, -9.778, 7.583], [-1.387, -5.711, 7.583], [-1.387, -1.644, 7.583], [-1.387, -13.844, 7.583], [-4.179, -9.777, 7.583], [-4.179, -5.71, 7.583], [-4.179, -1.644, 7.583], [-4.179, -13.844, 7.583], [-2.782, -9.777, 9.574], [-2.782, -5.71, 9.574], [-2.782, -1.643, 9.574], [-2.782, -13.844, 9.574], [-4.173, -11.81, 9.574], [-4.173, -7.743, 9.574], [-4.173, -3.676, 9.574], [-4.173, -15.877, 9.574], [-1.391, -11.81, 9.574], [-1.391, -7.743, 9.574], [-1.391, -3.676, 9.574], [-1.391, -15.877, 9.574], [-1.36, -9.762, 11.578], [-1.372, -5.7, 11.565], [-1.422, -1.65, 11.574], [-1.404, -13.835, 11.584], [-4.133, -9.752, 11.598], [-4.168, -5.695, 11.56], [-4.208, -1.644, 11.572], [-4.19, -13.848, 11.562], [0.02, -11.793, 11.591], [0.036, -7.74, 11.602], [-0.011, -3.669, 11.625], [-0.047, -15.875, 11.591], [-4.105, -11.829, 13.512], [-4.081, -7.694, 13.571], [-4.192, -3.694, 13.607], [-4.264, -15.843, 13.553], [-1.344, -11.777, 13.55], [-1.324, -7.732, 13.572], [-1.423, -3.626, 13.599], [-1.508, -15.882, 13.542], [-2.711, -9.753, 13.682], [-2.743, -5.683, 13.571], [-2.875, -1.631, 13.617], [-2.806, -13.842, 13.628], [-1.524, -1.258, 15.591], [-3.166, -15.189, 15.797], [-5.623, -3.548, 15.814], [-2.589, -8.189, 15.83], [-4.191, -5.759, 15.527], [-1.029, -10.418, 15.715], [-5.053, -12.737, 15.713], [-2.807, -3.493, 16.099], [-4.386, -1.233, 15.777], [-1.346, -5.832, 15.721], [-3.804, -10.467, 15.905], [-5.332, -8.127, 15.974], [-2.146, -12.825, 15.948], [-0.367, -15.128, 15.936], [-3.524, -2.12, 18.146], [-4.99, -16.172, 18.098], [-1.773, -4.579, 18.127], [-4.242, -9.148, 18.122], [-5.903, -6.771, 18.103], [-2.696, -11.461, 18.133], [-1.066, -13.791, 18.112], [-0.683, -2.179, 17.982], [-2.196, -16.123, 18.026], [-4.599, -4.504, 18.027], [-1.457, -9.132, 18.034], [-3.086, -6.803, 17.984], [-5.456, -11.456, 18.016], [-3.866, -13.802, 17.981], [-0.996, -0.686, 20.264], [-2.586, -14.63, 20.264], [-4.971, -3.01, 20.264], [-1.791, -7.658, 20.264], [-3.381, -5.334, 20.264], [-5.766, -9.982, 20.264], [-4.176, -12.306, 20.264], [-2.189, -3.01, 20.264], [-3.778, -0.686, 20.264], [-0.599, -5.334, 20.264], [-2.984, -9.982, 20.264], [-4.573, -7.658, 20.264], [-1.394, -12.306, 20.264], [-5.368, -14.63, 20.264], [-2.56, -1.6, 22.48], [-4.15, -15.544, 22.48], [-0.97, -3.924, 22.48], [-3.355, -8.572, 22.48], [-4.945, -6.248, 22.48], [-1.765, -10.896, 22.48], [-5.74, -13.22, 22.48], [-5.342, -1.6, 22.48], [-1.368, -15.544, 22.48], [-3.752, -3.924, 22.48], [-0.573, -8.572, 22.48], [-2.163, -6.248, 22.48], [-4.547, -10.896, 22.48], [-2.958, -13.22, 22.48]]}, "run_times": ["search of a film's placings with PET-MAD (116 atoms): 68 s on 16 vCPUs (AMD EPYC).", "r²SCAN+rVV10 relaxation of a slab, 5 runs (56 to 116 atoms): 59 to 325 s each on 16 vCPUs (AMD EPYC, Intel Xeon)."]}